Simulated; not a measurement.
{"formula": "TlZnRuF6", "space_group": "Imma", "property": "electric field gradients and quadrupole couplings", "method": {"name": "r²SCAN", "program": "dft", "known_error": "In our tests on 74 crystals, none a known magnet or with a U, 83 quadrupole couplings lay typically 10% from the measured ones, but small ones can be far off, and in four salts with nearly degenerate d orbitals Fe's Mössbauer splittings were mostly 1.6 to 3 times too large."}, "notes": ["The gradients are for atoms at rest. Vzz is the tensor's principal value of largest size. A coupling is the size of eQVzz/h, for the isotope's tabulated quadrupole moment Q (Stone, IAEA, INDC(NDS)-0833, 2021). A site's number counts its element's sites in the structure's order.", "Spin–orbit coupling is left out, which can move the gradients at and beside Tl. In our tests it moved some heavy elements' by next to nothing, and Bi's in Bi₂Se₃ by over half.", "We haven't compared a gradient at Tl with measurement, so the known error doesn't cover it.", "The gradients are those of the magnetic state, whose order, uneven filling of the orbitals or slight distortion can give a site a gradient or an asymmetry that the structure's symmetry forbids. Where it makes a site's atoms differ, the largest is given. An NQR line leaves out the hyperfine field of that order, which would split it.", "The remaining notes are on the crystal's structure and ground state.", "The magnetic orders were compared without spin–orbit coupling, which is strong on Ru, and can change which is lowest.", "r²SCAN can choose the wrong magnetic order, or give one to a crystal that really has none."], "caution": "Some of these results are doubtful; see the notes after them.", "structure": {"cell": {"a": 7.236, "b": 7.398, "c": 10.476}, "sites": [["Tl", "4e", 0, 0.25, 0.5914], ["Zn", "4c", 0.25, 0.25, 0.25], ["Ru", "4a", 0, 0, 0], ["F", "4e", 0, 0.25, 0.3222], ["F", "4e", 0, 0.25, 0.9194], ["F", "16j", 0.201, 0.0478, 0.1227]], "relaxed_in": "r²SCAN", "starting_structure": "a calculated one from the Alexandria database"}, "values": {"sites": {"Tl": {"Vzz_1e21_V_per_m2": -3.16, "asymmetry": 0.49}, "Zn": {"Vzz_1e21_V_per_m2": -3.91, "asymmetry": 0.37, "Vzz_axis": "towards a neighbouring F", "isotope": "67Zn", "quadrupole_coupling_size_MHz": 11.5, "highest_NQR_line_MHz": 3.37}, "Ru": {"Vzz_1e21_V_per_m2": -22.2, "asymmetry": 0.27, "isotope": "101Ru", "quadrupole_coupling_size_MHz": 247, "highest_NQR_line_MHz": 73.0}, "F1": {"Vzz_1e21_V_per_m2": 7.31, "asymmetry": 0.85}, "F2": {"Vzz_1e21_V_per_m2": 13.4, "asymmetry": 0.74}, "F3": {"Vzz_1e21_V_per_m2": 11.5, "asymmetry": 0.53}}}, "ground_state": {"method": "r²SCAN", "program": "dft", "energy_above_hull_meV_per_atom": 44, "magnetic_order": "antiferromagnetic"}, "notes_on_the_results": {"notes": ["Where the asymmetry is near 1, Vzz's sign and axis say little.", "The remaining notes are on the crystal's structure and ground state.", "Without a U, the gap in r²SCAN of a compound with moments on an open d shell can be several times too narrow."]}, "run_times": {"this_property": ["r²SCAN single point with electric field gradients (18 atoms, 5×5×5 k-mesh, spin-polarised): 30 s on 16 vCPUs (Intel Xeon)."]}}